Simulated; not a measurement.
{"formula": "Na2ScPuO6", "space_group": "R-3", "property": "band gap", "method": {"name": "HSE06, without phonons or spin–orbit coupling", "program": "dft", "known_error": "We have no test on such magnets, and in our tests on four magnetic dioxides of actinides HSE06 missed the measured gap by 0.3 eV on average."}, "notes": ["Whether the gap is direct is judged in the zone of the magnetic cell, which is twice as large as the crystal's primitive cell and folds its bands.", "Spin–orbit coupling, which is left out, splits a partly filled f shell, and may change this gap markedly.", "The remaining notes are on the crystal's structure and ground state.", "A partly filled 5f shell has several states in r²SCAN, and a calculation can end in one that is up to 0.1 eV per atom above the lowest, with another gap and another ranking of the magnetic orders.", "r²SCAN puts the filled 5f levels of plutonium too high and the empty ones too low, so the real gap may be much wider than r²SCAN's, as it was by 1.5 to 2 eV in our tests of three dioxides.", "r²SCAN can choose the wrong magnetic order, or give one to a crystal that really has none."], "caution": "The crystal's structure or ground state is in some doubt; see the notes after the results.", "structure": {"cell": {"a": 5.623, "c": 13.9}, "sites": [["Na", "6c", 0, 0, 0.2531], ["Sc", "3a", 0, 0, 0], ["Pu", "3b", 0, 0, 0.5], ["O", "18f", 0.0105, 0.4244, 0.2487]], "relaxed_in": "r²SCAN", "starting_structure": "a calculated one from the Alexandria database"}, "values": {"band_gap_eV": 3.09, "gap_type": "indirect", "least_direct_gap_eV": 3.16, "band_gap_with_spin_orbit_eV": null}, "ground_state": {"method": "r²SCAN", "program": "dft", "energy_above_hull_meV_per_atom": 33, "band_gap_eV": 1.99, "band_gap_with_spin_orbit_eV": 1.64, "magnetic_order": "antiferromagnetic"}, "notes_on_the_results": {"notes": ["HSE06 with spin–orbit coupling isn't set up here for magnets. The change that the coupling makes in r²SCAN would leave a gap of 2.74 eV, but what it does to this partly filled shell there needn't hold in HSE06.", "The remaining notes are on the crystal's structure and ground state.", "The ground state's moments on plutonium are the spins alone, without the orbital moments that spin–orbit coupling brings. The real moments on plutonium, and their order, may be quite different, or they may vanish."]}, "run_times": {"this_property": ["HSE06 single point with band energies, 2 runs (20 atoms, 32 k-points, bands at 2 k-points, spin-polarised): 1.9 to 2.8 min each on 16 vCPUs (AMD EPYC).", "PBEsol+U single point, 2 runs (20 atoms, 16 k-points, spin-polarised): 8 to 14 s each on 4 vCPUs (Intel Xeon).", "PBEsol+U search for the lowest filling of the orbitals (20 atoms, 16 k-points, spin-polarised, light settings): 15 s on 4 vCPUs (Intel Xeon).", "Together these used 78 vCPU-minutes."]}}